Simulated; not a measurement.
{"formula": "Sr2InRhO5", "space_group": "Cmc2_1", "property": "refractive index and optical absorption", "method": {"name": "r²SCAN by independent particles, moved to HSE06's gap, without excitons, local fields, phonons or spin–orbit coupling", "program": "dft", "known_error": "In our tests on 54 crystals with direct gaps over 1.2 eV, it missed the refractive index measured below the gap by 3% on average, while Abbe numbers were about a quarter too high, and absorption near the edge was often only half the measured."}, "notes": ["If this gap lies between the filled and the empty d levels of Rh, excitations within that shell can absorb light far below it.", "The onsets share the error of HSE06's gap. In our tests on 13 compounds of Ru, Rh or Os without moments, to which it gave under 2.3 eV, HSE06's gap was always wider than the measured one, by 0.35 eV on average.", "The remaining notes are on the crystal's structure and ground state.", "The gap of an oxide of Zn, Cd, In or tetravalent Sn in r²SCAN is often half the real one."], "structure": {"cell": {"a": 3.384, "b": 13.609, "c": 10.876}, "sites": [["Sr", "4a", 0, 0.0995, 0], ["Sr", "4a", 0, 0.1437, 0.3722], ["In", "4a", 0, 0.4598, 0.2123], ["Rh", "4a", 0, 0.2239, 0.6383], ["O", "4a", 0, 0.0739, 0.6096], ["O", "4a", 0, 0.2732, 0.0191], ["O", "4a", 0, 0.2999, 0.253], ["O", "4a", 0, 0.3795, 0.6714], ["O", "4a", 0, 0.5009, 0.3915]], "relaxed_in": "r²SCAN", "starting_structure": "a calculated one from the Alexandria database"}, "values": {"refractive_index_at_long_wavelengths": 2.15, "electronic_permittivity": 4.63, "refractive_index_at_589_nm": 2.25, "refractive_index_at_589_nm_by_polarisation": {"along a": 2.36, "along b": 2.25, "along c": 2.13}, "birefringence_at_long_wavelengths": 0.181, "birefringence_at_589_nm": 0.231, "abbe_number": 14, "onset_of_direct_absorption_at_1_per_μm_eV": 2.97, "onset_above_band_gap_eV": 0.22, "onset_of_direct_absorption_at_10_per_μm_eV": 3.47, "direct_absorption_at_589_nm_per_μm": 0, "efficiency_of_an_ideal_solar_cell_0.5_μm_thick_by_direct_absorption_percent": 4.7}, "ground_state": {"method": "r²SCAN", "program": "dft", "energy_above_hull_meV_per_atom": 114, "magnetic_order": "none"}, "notes_on_the_results": {"notes": ["Every transition is moved up by 1.32 eV, which makes the least direct gap 2.82 eV, as in HSE06. The band gap in HSE06 is 2.75 eV, and without phonons nothing is absorbed between the two.", "The transition across r²SCAN's least direct gap, at Γ, is forbidden or nearly so: its Kane energy 2|p|²/m is under 0.01 eV. The first transition at that point whose mean Kane energy is 1 eV or more lies 1.65 eV higher.", "The polarisations' onsets lie close together: their spread, from where one reaches 1 per μm to where all do, is 0.02 eV.", "Up to 10 eV, the mean ε₂, smoothed by 0.1 eV, has peaks of 1.9 at 3.7 eV, 6.1 at 5.8 eV and 4.7 at 7.0 eV.", "Sunlight (AM1.5G) offers 3.5 mA/cm² above the band gap of 2.75 eV, of which a film 500 nm thick on a mirror, with no reflection at its front, absorbs 2.1 by direct transitions. With only the radiative loss of a perfect absorber with that gap, a film's efficiency would be 4.7%."]}, "run_times": {"this_property": ["HSE06 single point with band energies (18 atoms, 80 k-points, bands at 2 k-points): 37 s on 16 vCPUs (AMD EPYC).", "r²SCAN single point with independent-particle optics (18 atoms, 80 k-points, 40-point k-mesh for the optics, 164 bands, k·p interpolation between the k-points): 1.7 min on 4 vCPUs (AMD EPYC).", "r²SCAN single point with independent-particle optics (18 atoms, 80 k-points, 1 k-point for the optics, 56 empty bands): 38 s on 4 vCPUs (AMD EPYC).", "Together these used 19 vCPU-minutes."]}}